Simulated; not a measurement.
{"formula": "C16H13Cl2N3S", "space_group": "C2/c", "property": "electric field gradients and quadrupole couplings", "method": {"name": "r²SCAN+rVV10", "program": "dft", "known_error": "In our tests on 74 crystals, 83 quadrupole couplings of various elements lay typically 10% from the measured ones, and within 25% four times in five, though small ones can be far off."}, "notes": ["The gradients are for atoms at rest. Vzz is the tensor's principal value of largest size. A coupling is the size of eQVzz/h, for the isotope's tabulated quadrupole moment Q (Stone, IAEA, INDC(NDS)-0833, 2021). A site's number counts its element's sites in the structure's order.", "Our tests had no ²H, and no ¹⁴N in a molecule. Where water or a CH₃, NH₃ or NH₄ group turns, a measured coupling is an average, and can be far smaller."], "caution": "Some of these results are doubtful; see the notes after them.", "values": {"sites": {"C1": {"Vzz_1e21_V_per_m2": -5.03, "asymmetry": 0.73}, "C2": {"Vzz_1e21_V_per_m2": 3.7, "asymmetry": 0.3}, "C3": {"Vzz_1e21_V_per_m2": -2.88, "asymmetry": 0.52}, "C4": {"Vzz_1e21_V_per_m2": 2.4, "asymmetry": 0.2}, "C5": {"Vzz_1e21_V_per_m2": 3.05, "asymmetry": 0.11}, "C6": {"Vzz_1e21_V_per_m2": 3.79, "asymmetry": 0.05}, "C7": {"Vzz_1e21_V_per_m2": 2.2, "asymmetry": 0.63}, "C8": {"Vzz_1e21_V_per_m2": 3.28, "asymmetry": 0.66}, "C9": {"Vzz_1e21_V_per_m2": 3.07, "asymmetry": 0.14}, "H1": {"Vzz_1e21_V_per_m2": 3.29, "asymmetry": 0.11, "isotope": "2H", "quadrupole_coupling_size_MHz": 0.227, "highest_NQR_line_MHz": 0.177}, "H2": {"Vzz_1e21_V_per_m2": 2.66, "asymmetry": 0.06, "isotope": "2H", "quadrupole_coupling_size_MHz": 0.184, "highest_NQR_line_MHz": 0.141}, "H3": {"Vzz_1e21_V_per_m2": 2.87, "asymmetry": 0.06, "isotope": "2H", "quadrupole_coupling_size_MHz": 0.199, "highest_NQR_line_MHz": 0.152}, "H4": {"Vzz_1e21_V_per_m2": 2.89, "asymmetry": 0.04, "isotope": "2H", "quadrupole_coupling_size_MHz": 0.2, "highest_NQR_line_MHz": 0.152}, "H5": {"Vzz_1e21_V_per_m2": 2.92, "asymmetry": 0.08, "isotope": "2H", "quadrupole_coupling_size_MHz": 0.202, "highest_NQR_line_MHz": 0.156}, "H6": {"Vzz_1e21_V_per_m2": 2.76, "asymmetry": 0.09, "isotope": "2H", "quadrupole_coupling_size_MHz": 0.191, "highest_NQR_line_MHz": 0.147}, "H7": {"Vzz_1e21_V_per_m2": 2.84, "asymmetry": 0.06, "isotope": "2H", "quadrupole_coupling_size_MHz": 0.196, "highest_NQR_line_MHz": 0.15}, "N1": {"Vzz_1e21_V_per_m2": -4.65, "asymmetry": 0.49, "isotope": "14N", "quadrupole_coupling_size_MHz": 2.3, "highest_NQR_line_MHz": 2.01}, "N2": {"Vzz_1e21_V_per_m2": -9.39, "asymmetry": 0.24, "isotope": "14N", "quadrupole_coupling_size_MHz": 4.64, "highest_NQR_line_MHz": 3.76}, "S": {"Vzz_1e21_V_per_m2": -18.4, "asymmetry": 0.99, "isotope": "33S", "quadrupole_coupling_size_MHz": 30.9, "highest_NQR_line_MHz": 17.8}, "Cl": {"Vzz_1e21_V_per_m2": 36.1, "asymmetry": 0.07, "Vzz_axis": "towards a neighbouring C", "isotope": "35Cl", "quadrupole_coupling_size_MHz": 71.2, "highest_NQR_line_MHz": 35.7}}}, "structure": {"cell": {"a": 7.624, "b": 17.585, "c": 11.159, "beta": 91.51}, "sites": [["C", "4e", 0, 0.1917, 0.25], ["C", "4e", 0, 0.7924, 0.25], ["C", "8f", 0.0919, 0.0867, 0.8375], ["C", "8f", 0.0943, 0.1648, 0.8381], ["C", "8f", 0.1585, 0.4432, 0.4108], ["C", "8f", 0.1646, 0.4797, 0.8855], ["C", "8f", 0.183, 0.0385, 0.9271], ["C", "8f", 0.2338, 0.4177, 0.5184], ["C", "8f", 0.2436, 0.4309, 0.9679], ["H", "4e", 0, 1.0082, 0.25], ["H", "8f", 0.1194, 0.1581, 0.2455], ["H", "8f", 0.0984, 0.4028, 0.349], ["H", "8f", 0.1115, 0.4568, 0.8022], ["H", "8f", 0.1691, 0.1948, 0.9064], ["H", "8f", 0.2299, 0.3579, 0.542], ["H", "8f", 0.2473, 0.3705, 0.9493], ["N", "4e", 0, 0.9503, 0.25], ["N", "8f", 0.187, 0.0362, 0.4022], ["S", "4e", 0, 0.6959, 0.25], ["Cl", "8f", 0.0175, 0.2482, 0.3822]], "relaxed_in": "r²SCAN+rVV10", "starting_structure": "a measured one from the Crystallography Open Database"}, "ground_state": {"method": "r²SCAN+rVV10", "program": "dft", "energy_above_hull_meV_per_atom": 286, "magnetic_order": "none"}, "notes_on_the_results": {"notes": ["Among the atoms of Cl, Vzz lies along 2 different directions.", "By Löwdin's projections, Cl's p orbital along the axis of Vzz holds 1.27 electrons, and the two across it 1.95 each on average. These counts move charge from anions to cations, so they compare only between sites with like neighbours, and to about 0.03 electron. In our tests such counts followed large changes of a gradient, but not always those of about 10%.", "Where the asymmetry is near 1, Vzz's sign and axis say little.", "The remaining notes are on the crystal's structure and ground state.", "In our tests on crystals of molecules, so narrow a gap in r²SCAN+rVV10 was typically 25 to 40% narrower than HSE06's, which may itself be too narrow."]}, "run_times": {"this_property": ["r²SCAN+rVV10 single point with electric field gradients (70 atoms, 60 k-points): 42 s on 16 vCPUs (Intel Xeon).", "r²SCAN+rVV10 single point (70 atoms, 60 k-points): 60 s on 16 vCPUs (Intel Xeon).", "Together these used 27 vCPU-minutes."]}}